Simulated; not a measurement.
{"formula": "Ba3YFe2O9", "space_group": "P3m1", "property": "lattice thermal conductivity", "of": {"temperature_K": 300}, "method": {"name": "the phonons' Boltzmann equation with three-phonon, four-phonon and isotope scattering but none by spins, and wave-like tunnelling between branches, on forces from r²SCAN+U", "program": "The DFT code, phono3py 4.13 and FourPhonon 1.3, with our own scripts for the force constants", "known_error": "Our test against measurement left out runs that failed such a check."}, "notes": ["The crystal is taken as perfectly ordered, and any mixing of its elements on one kind of site, as in a solid solution, would usually lower the conductivity, and greatly if their masses differ widely.", "The forces are those of the ferrimagnetic state that was calculated, at 0 K. Heat that the spins carry is left out, and so is their scattering of phonons. That scattering would lower the lattice's part, above all where the spins are disordered. In our test at 300 K, MnF₂, MnO and MnTe, and NiO and Fe₂O₃ with a U, came out at 0.7 to 1.4 times their measured conductivities, but Cr₂O₃ at 3.4 times.", "An element's sites are numbered in the order in which the structure lists them.", "Wavevectors q are in the reciprocal axes of the conventional cell.", "The remaining notes are on the crystal's structure and ground state.", "In our tests on oxides, the gap in r²SCAN with a U missed measured ones by 0.5 eV on average, and was about as often too wide as too narrow.", "r²SCAN+U can choose the wrong magnetic order, or give one to a crystal that really has none."], "caution": "Some of these results are doubtful; see the notes after them.", "values": {"conductivity_W_per_m_K": null}, "structure": {"cell": {"a": 5.823, "c": 14.363}, "sites": [["Ba", "1a", 0, 0, 0], ["Ba", "1a", 0, 0, 0.4993], ["Ba", "1b", "1/3", "2/3", 0.1521], ["Ba", "1b", "1/3", "2/3", 0.8541], ["Ba", "1c", "2/3", "1/3", 0.3392], ["Ba", "1c", "2/3", "1/3", 0.6631], ["Y", "1a", 0, 0, 0.2484], ["Y", "1a", 0, 0, 0.7503], ["Fe", "1b", "1/3", "2/3", 0.4088], ["Fe", "1b", "1/3", "2/3", 0.5896], ["Fe", "1c", "2/3", "1/3", 0.0915], ["Fe", "1c", "2/3", "1/3", 0.9061], ["O", "3d", 0.1799, 0.8201, 0.3427], ["O", "3d", 0.1803, 0.8197, 0.6552], ["O", "3d", 0.4757, 0.5243, 0.4979], ["O", "3d", 0.52, 0.48, 0.0117], ["O", "3d", 0.8195, 0.1805, 0.1662], ["O", "3d", 0.8279, 0.1721, 0.8368]], "relaxed_in": "r²SCAN+U (U = 2.5 eV on Fe)", "starting_structure": "a guess, made by putting other elements into another crystal's structure, and relaxing or resizing it with learned potentials"}, "ground_state": {"method": "r²SCAN+U", "program": "dft", "energy_above_hull_meV_per_atom": 8, "magnetic_order": "ferrimagnetic", "kind_of_order_is_decided_in_this_method": false}, "notes_on_the_results": {"notes": ["The conductivity isn't settled, since the fitted force constants miss the cubic forces by 31.6%, where the limit is 25%. That is a failure of the fit, which in a magnet or a metal can come of the electrons changing their state as the atoms move.", "The solution itself came to 1.85 W/(m K), as a mean over directions. That and the figures below may be far off, and count as no values. The force constants were fitted to the forces in 46 randomly displaced supercells, with Born charges found by perturbation theory with PBEsol+U, on the crystal as relaxed in that, with a U of 3.5 eV on Fe.", "By direction, the solution came to 1.89 W/(m K) in the plane of a and b, and 1.78 along c.", "The heat capacity is 2.42 MJ/(m³ K). In displacements as large as classical thermal motion's, the cubic forces are 16% of the harmonic ones. The strongest bonds set that figure, which says little of a loosely held atom. Over all the modes, most of which carry little heat, the phonons' widths are on average 2.6% of their frequencies. Four-phonon collisions make 8% of the scattering of those that carry the heat.", "Half of the heat is carried by phonons below 53 cm⁻¹, and nine tenths below 206, in a spectrum that reaches 763. Half is carried by free paths of over 14 nm, in modes that hold 0.70% of the heat capacity. Half is carried by phonons that are faster than 2.3 km/s, and half by those that live longer than 5.9 ps. These medians follow whichever modes still carry the heat, so more scattering can raise them.", "By frequency, in steps of 50 cm⁻¹ from zero, the shares of the heat are 39, 31, 11, 9, 4, 1 and 2%, with 3% above 350. By branch, counted from the lowest at each wavevector, the first 6 carry 15, 19, 16, 5, 8 and 0%, and the other 84 together 37%.", "These are the 8 modes with the largest shares of the heat on this mesh of 147 wavevectors, each with its number of equivalent wavevectors, its frequency, speed and lifetime, and their joint share: branch 3 at q = (0, 0, 1/3), ×2, 42 cm⁻¹, 4.4 km/s, 24 ps, 8.0%; branch 1 at q = (1/7, 0, 0), ×6, 26 cm⁻¹, 2.8 km/s, 17 ps, 7.2%; branch 3 at q = (1/7, 0, 0), ×6, 52 cm⁻¹, 3.8 km/s, 7.9 ps, 6.6%; branch 2 at q = (1/7, 0, 0), ×6, 29 cm⁻¹, 3.0 km/s, 10 ps, 5.0%; branch 5 at q = (1/7, 0, 1/3), ×6, 63 cm⁻¹, 3.4 km/s, 6.1 ps, 3.3%; branch 2 at q = (0, 1/7, 1/3), ×6, 36 cm⁻¹, 2.8 km/s, 8.2 ps, 3.0%; branch 2 at q = (1/7, 0, 1/3), ×6, 37 cm⁻¹, 2.8 km/s, 7.4 ps, 2.8%; branch 1 at q = (0, 0, 1/3), ×2, 23 cm⁻¹, 2.9 km/s, 18 ps, 2.6%. The modes nearest Γ also stand for the longer waves that the mesh misses, so their shares, and those of the lowest frequencies, depend on the mesh.", "It would be 7% higher without four-phonon scattering, 1% higher with one isotope of each element, and 1% lower by relaxation times, which treat every collision as resisting the flow. Tunnelling between modes gives 26% of it, or 0.48 W/(m K), which is left out of the shares of the heat above. Our own correction for the longest sound waves, which phono3py's mesh samples poorly, gives 14% of the conductivity. In grains of 100 nm, whose walls scatter every phonon, it is 1.59 W/(m K), or 86% as much. That includes 0.49 W/(m K) of tunnelling, which was calculated again with the walls' scattering added to the modes' widths. Of the heat in those grains, tunnelling aside, half is carried below 63 cm⁻¹ and nine tenths below 220, and the lowest three branches carry 42%. With tunnelling, the conductivity within such a grain is 1.68 W/(m K) along a, 1.68 along b and 1.42 along c. Tunnelling isn't calculated again for the mean values without four-phonon scattering and with one isotope of each element, but is held at 0.48 W/(m K).", "By the fitted force constants, the lowest optical mode at Γ is 53 cm⁻¹, moving the atoms mostly perpendicular to c, with 100% of its kinetic energy on O (82% on O6); and the lowest mode of the waves that double the cell, at A, is 33 cm⁻¹, moving the atoms mostly perpendicular to c, with 56% of its kinetic energy on Ba (18% on Ba3 and 14% on Ba1), 19% on O, 13% on Y (10% on Y1) and 13% on Fe. Under 40 cm⁻¹ the fit can be off by tens of cm⁻¹, and can hide a weak instability. A mode can be low because its atoms are heavy, so these shares needn't show which atom is held most loosely.", "A separate calculation of its harmonic spectrum, by frozen waves, found no imaginary mode at its own wavevectors.", "The remaining notes are on the crystal's structure and ground state.", "The crystal's relaxation began in space group P6_3/mmc with 30 atoms in the primitive cell, and didn't keep that symmetry.", "Another structure of this formula, one built by analogy with a form of Ba₃YRu₂O₉, in space group Cmc2_1, lies 6 meV per atom below the crystal.", "The magnetic order is undecided, since the states that were compared may fill their orbitals differently.", "Against the structure on which the magnetic orders were first compared, the lowest one's relaxation shifts atoms by up to 0.15 Å."]}, "run_times": {"this_property": ["Drawing of randomly displaced supercells: 3 s on 4 vCPUs (AMD EPYC).", "r²SCAN+U single point, 52 runs (spin-polarised): from 35 s (90 atoms, 2×2×2 k-mesh) to 5.1 min (150 atoms, 6 k-points) on 16 vCPUs (AMD EPYC), summing to 86 min.", "PBEsol+U single point, 6 runs (30 atoms, 36 k-points, spin-polarised): 27 to 63 s each on 4 vCPUs (AMD EPYC), summing to 5.1 min.", "PBEsol+U single point, 2 runs (30 atoms, spin-polarised): 27 s (144 k-points) and 33 s (192 k-points) on 16 vCPUs (AMD EPYC).", "PBEsol+U search for the lowest filling of the orbitals (30 atoms, 9 k-points, spin-polarised, light settings): 31 s on 4 vCPUs (AMD EPYC).", "PBEsol+U relaxation (30 atoms, 50 k-points, spin-polarised, 11 steps): 47 s on 16 vCPUs (AMD EPYC).", "PBEsol+U single point with band energies, 2 runs (30 atoms, 144 k-points, spin-polarised): 34 s (bands at 27 k-points) and 53 s (bands at 59 k-points) on 16 vCPUs (AMD EPYC).", "PBEsol+U DFPT permittivity and Born charges with their ground state (30 atoms, 144 k-points, further k-points of its own for the field's response, spin-polarised): 3.4 min on 16 vCPUs (AMD EPYC).", "phono3py and FourPhonon, phonon Boltzmann transport with three-phonon scattering and randomly sampled four-phonon processes, after a fit of force constants to given forces (30 atoms, 147 three-phonon q-points): 7.9 min on 16 vCPUs (AMD EPYC).", "Together these used 27 vCPU-hours."]}}